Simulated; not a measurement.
{"formula": "Ti2FeP", "space_group": "P2_1/m", "property": "magnetic ground state among collinear orders", "method": {"name": "r²SCAN", "program": "dft", "known_error": "On metals of V to Ni other than oxides and halides in our tests, it told rightly whether a magnet has a net moment or is an antiferromagnet in 82 of 96, made strong magnets' net moments 14% too large on average, and gave moments to 13 of 22 that have no magnetic order. Its competing phases and elements may have used any of our builds. Put on one zero, their energies agreed within 0.13 meV per atom in nine of ten, but about one magnetic run in fifty ended in another state."}, "notes": ["The moments are spins alone, and a site's is that within a sphere whose radius is about 0.4 of its atom's shortest bond.", "A label such as Ti1 counts that element's sites, in the structure's order.", "r²SCAN puts the magnetic metals Cr, Fe and Co too low in energy beside many of their compounds, so one that has been made can seem unstable, most of all where that element is among its competing phases.", "Plain r²SCAN's moments in the antiferromagnetic metals that we tested were about right where the measured ones are large, but 1 to 2 μB too high where those are about 2 μB or less. Plain r²SCAN also gives moments, small or large, to many metals that have no magnetic order."], "caution": "Some of these results are doubtful; see the notes after them.", "structure": {"cell": {"a": 4.96, "b": 3.418, "c": 7.084, "beta": 109.61}, "sites": [["Ti", "2e", 0.2115, 0.25, 0.4259], ["Ti", "2e", 0.7247, 0.25, 0.9314], ["Fe", "2e", 0.115, 0.25, 0.7844], ["P", "2e", 0.6303, 0.25, 0.2878]], "relaxed_in": "r²SCAN", "starting_structure": "a guess, made by putting other elements into a known structure and scaling its cell"}, "values": {"magnetic_order": "antiferromagnetic", "kind_of_order_is_decided_in_this_method": true, "net_moment_μB_per_formula_unit": 0.0, "site_moments_μB": {"Ti1": [0.19, -0.19], "Ti2": [0.35, -0.35], "Fe": [1.67, -1.67]}, "list_of_orders": [{"order": "the ground state's order (spins opposed in none of the Fe–Fe pairs at 3.41 Å, none at 3.98 Å, all at 4.19 Å and none at 4.34 Å)", "energy_meV_per_magnetic_atom": -22}, {"order": "spins opposed in none of the Fe–Fe pairs at 3.41 Å, all at 3.98 Å, none at 4.19 Å and all at 4.34 Å", "energy_meV_per_magnetic_atom": -9.5}, {"order": "spins opposed in none of the Fe–Fe pairs at 3.41 Å, all at 3.98 Å, all at 4.19 Å and all at 4.34 Å", "energy_meV_per_magnetic_atom": -3.8}, {"order": "spins opposed in none of the Fe–Fe pairs at 3.41 Å, all at 3.98 Å, none at 4.19 Å and none at 4.34 Å", "energy_meV_per_magnetic_atom": -0.3}, {"order": "parallel spins", "energy_meV_per_magnetic_atom": 0}, {"order": "spins opposed in all of the Fe–Fe pairs at 3.41 Å, half at 3.98 Å, half at 4.19 Å and half at 4.34 Å", "energy_meV_per_magnetic_atom": 88}]}, "ground_state": {"method": "r²SCAN", "program": "dft", "energy_above_hull_meV_per_atom": 180}, "notes_on_the_results": {"notes": ["By their coarse meshes of k-points, the list's energies can be several meV off.", "Spins are parallel out to 3.99 Å, and opposed in all of the Fe–Fe pairs at 4.17 Å and in none at 4.36 Å. The spins form (001) layers 2.9 to 3.8 Å apart, two up and two down.", "This is the lowest state found from 19 collinear starts. The list's distances and energies, per Fe, are from rougher runs with fewer k-points, on the structure relaxed from parallel spins. With the two compared states relaxed and with the full k-points, this state lies 23 meV per Fe below parallel spins. The list leaves out further states, from +5.6 up."]}}